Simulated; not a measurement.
{"formula": "Ag2Cu2F5", "space_group": "Imma", "property": "altermagnetism and spin splitting", "method": {"name": "r²SCAN+U (U = 3 eV on Cu)", "program": "dft", "known_error": "Its classing of a given order agreed with a second analysis for all 137 antiferromagnets in our tests, and r²SCAN overstated the largest splitting by 40% in the one metal that we set against photoemission (Yang et al., arXiv:2405.12575)."}, "notes": ["These values belong to the calculated collinear order, which may well not be the real one, and another order would have others.", "The remaining notes are on the crystal's structure and ground state.", "In our tests on five chlorides and bromides, the gap in r²SCAN with a U was up to 1.5 eV too narrow. We have tested no fluoride, whose gap may be several eV too narrow.", "r²SCAN+U can choose the wrong magnetic order, or give one to a crystal that really has none.", "Where Cu is beyond divalent, the gap and the moments can be false: r²SCAN with a U gave both to LaCuO₃, whose films are paramagnetic metals (Wang et al., arXiv:2504.07369, 2025)."], "values": {"is_altermagnet": true, "largest_spin_moment_within_a_sphere_μB": 0.8, "wave_type": "d", "mean_splitting_in_the_top_1_eV_of_filled_states_eV": 0.003, "mean_splitting_in_the_bottom_1_eV_of_empty_states_eV": 0.006, "largest_splitting_in_those_filled_states_eV": 0.031, "is_clearly_below_other_sorts_of_order": false, "best_other_order_less_best_altermagnet_meV_per_magnetic_atom": -0.1}, "structure": {"cell": {"a": 5.339, "b": 16.091, "c": 5.344}, "sites": [["Ag", "8h", 0, 0.1493, 0.4664], ["Cu", "4a", 0, 0, 0], ["Cu", "4e", 0, 0.25, 0.899], ["F", "4c", 0.25, 0.25, 0.25], ["F", "8g", 0.25, 0.0282, 0.25], ["F", "8h", 0, 0.1311, 0.9046]], "relaxed_in": "r²SCAN+U (U = 3 eV on Cu)", "starting_structure": "a calculated one from the Alexandria database"}, "ground_state": {"method": "r²SCAN+U", "program": "dft", "energy_above_hull_meV_per_atom": 122, "magnetic_order": "antiferromagnetic"}, "notes_on_the_results": {"notes": ["In the calculated order, spins are opposed in all of the Cu1–Cu1 pairs at 3.78 Å and in none at 5.34 Å. An element's sites are numbered as they come in the structure. The real crystal's pattern can be another.", "It is an altermagnet, of d-wave type. No translation or inversion takes one spin's atoms to the other's, but a twofold rotation does. So the two spins' bands are split, with a sign that changes across two surfaces through Γ. Of the orders that were searched, the best that isn't an altermagnet lies within 1 meV per magnetic atom of it, which is too close to rank. The two oppose about the same shares of the near pairs of spins, so a list of orders by those shares may show them as one. An order that alternates from cell to cell is no altermagnet. For each of the 4 distinct ways to double the cell, the one that is most like this order was also run, with no atom moved from this order's own relaxed structure. The lowest of those, which alternates across the (010) planes, lies within 1 meV per magnetic atom of it, which is too close to rank. The energy that is given for the best other order counts the lowest of the doubled cells too.", "The splittings leave out spin–orbit coupling, and are between each band and the same band of the other spin at its k-point. A mean splitting is over a mesh of 1,009 k-points that is skewed to keep off the planes where symmetry allows no splitting. The largest splitting found in the top 1 eV of the filled states is 0.031 eV, between −0.32 and −0.29 eV from the valence top, at a point near k = (0.4, 0.5, 0.5). Bands are paired in order of energy, which understates a splitting where they cross. Here k is in the reciprocal axes of the conventional cell.", "The remaining notes are on the crystal's structure and ground state.", "The crystal's relaxation began in space group Cm with 18 atoms in the primitive cell, and ended within 0.03 Å of the higher symmetry of space group Imma."]}, "run_times": {"this_property": ["r²SCAN+U single point with band energies, 2 runs (18 atoms, 189 k-points, bands at 252 k-points, spin-polarised): 1.9 to 2.3 min each on 16 vCPUs (Intel Xeon).", "r²SCAN+U single point, 5 runs (spin-polarised): from 22 s (18 atoms, 96 k-points) to 1.7 min (36 atoms, 48 k-points) on 16 vCPUs, summing to 6.4 min.", "Together these used 2.8 vCPU-hours."]}}